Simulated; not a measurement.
{"formula": "Er3Pd20P6", "space_group": "Fm-3m", "property": "plasma frequency and Fermi velocity", "method": {"name": "r²SCAN", "program": "Our DFT code and BoltzTraP2 26.3.1", "known_error": "In our tests on 28 metals, its plasma frequencies missed the measured ones by 13% in the median and were mostly too high, most of all in the magnets Fe and FeSn, at 1.7 and 2.6 times the measured."}, "notes": ["BoltzTraP2 interpolated the bands from 286 irreducible k-points. The sums over the Fermi surface are at 300 K, without spin–orbit coupling. The plasma frequency is Drude's, unscreened. All electrons are taken to have one mean free path λ, which isn't calculated. Correlations that make electrons heavier are left out.", "The remaining notes are on the crystal's structure and ground state.", "Er is calculated as trivalent, with its 4f electrons held in the core, so their moment and levels are left out. Its PAW file is pslibrary's, regenerated with an added f projector that was set by agreement with VASP."], "values": {"plasma_frequency_eV": 2.82, "rms_fermi_velocity_1e5_m_per_s": 3.36, "resistivity_times_mean_free_path_1e-16_ohm_m2": 22.0}, "structure": {"cell": {"a": 12.151}, "sites": [["Er", "4a", 0, 0, 0], ["Er", "8c", 0.25, 0.25, 0.25], ["Pd", "32f", 0.3838, 0.3838, 0.3838], ["Pd", "48h", 0, 0.1726, 0.1726], ["P", "24e", 0.2632, 0, 0]], "relaxed_in": "r²SCAN", "starting_structure": "a calculated one from the Materials Project"}, "ground_state": {"method": "r²SCAN", "program": "our DFT code", "energy_above_hull_meV_per_atom": 0, "magnetic_order_without_4f_moments": "none"}, "notes_on_the_results": {"notes": ["On their own k-mesh, these sums have 0.42 states per eV and atom at the Fermi level."]}, "run_times": {"this_property": ["Our DFT code, r²SCAN single point with band energies, 9 runs (29 atoms, 5×5×5 k-mesh): from 11 s (bands at 29 k-points) to 3.4 min (bands at 320 k-points) on 16 vCPUs, summing to 14 min.", "BoltzTraP2, band interpolation and Boltzmann transport, 5 runs (29 atoms, 8 bands): from 3 s (16 irreducible k-points) to 5 s (286 irreducible k-points) on 4 vCPUs (AMD EPYC), summing to 18 s.", "Together these used 3.7 vCPU-hours."]}}